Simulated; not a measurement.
{"material": "amorphous SiO₂/largely crystalline HfO₂ with an oxide layer of 50% Al and 50% Ta", "family": "dipole layers between amorphous silica and largely crystalline hafnia", "design": {"dopant": "Ta", "codopant": "Al", "share": 50}, "added_cations_1e14_per_cm2": {"Al": 3.63, "Ta": 3.63}, "method": "Learned potentials made this structure. NEP89 quenched the two films, and PET-MAD relaxed them, and then, with every mass set to 25 u, melted the middle of the stack at 5000 K, held it at 3200 K for 4.5 ps, cooled it to 1400 K in 9 ps and then to 100 K, and relaxed it. r²SCAN at 500 eV (PAW, Γ point, dipole correction) then relaxed it for up to 12 steps, towards 0.12 eV/Å. Atoms tagged 0 stayed where the potentials put them, and those tagged 2 moved as one body. The undoped stacks' and crystalline oxides' values were calculated beforehand in the DFT code, with the same PAW files. A threshold shift is the vacuum step of a blank, which is the same stack with a layer of HfO₂, less this stack's.", "check_against_measurements": "This method missed its check: for six elements, differences between mean shifts were 0.32 V off, where 0.25 was allowed and predicting no change gives 0.44. That supports a large change's direction, and not its size. The other quantities are unchecked. Measured with Al alone, in other stacks: +40 mV for each 10¹⁴/cm² (Suarez-Segovia et al., IEEE Electron Device Letters), and +0.12 V for 0.56 nm of its oxide (Zheng et al., IEEE Transactions on Electron Devices, 2022).", "limits": "There is no silicon channel, gate metal or fixed charge, and the layer was put at the interface by hand. The potentials have no explicit long-range electrostatics. PET-MAD's energies favour large dipoles more than r²SCAN's do, so it probably exaggerates differences between layers. The slab's free faces can set its gap. The melt's height is fixed by an assumed volume for each oxide, which the added thickness mostly repeats.", "note": "This is one small glass. Its step scatters from glass to glass by 0.6 to 1.2 V, depending on the layer, so only the mean of many is a prediction. A state's shares are as the DFT code divides it among the atoms, and another division would give other shares.", "zero_of_the_shifts": "The blank only adds HfO₂ to HfO₂, which should shift nothing, yet its vacuum step lies 0.26 ± 0.05 V from that of the stack with no layer, for an unknown cause. So the zero of these shifts is unsure by about that much, and those from the blank were mostly more negative than the measured ones.", "threshold_shift_of_all_cells_V": {"mean": 0.101, "standard_error": 0.066, "cells": 125, "mean_from_the_stack_with_no_layer": 0.368}, "r2SCAN": {"vacuum_step_hafnia_less_silica_eV": -1.418, "slab_gap_eV": 4.375, "highest_filled_state_shares": {"O": 0.95, "Si": 0.0, "Hf": 0.05, "Al": 0.0, "Ta": 0.0}, "lowest_empty_state_shares": {"O": 0.38, "Si": 0.01, "Hf": 0.23, "Al": 0.01, "Ta": 0.38}, "threshold_shift_V": 0.152, "largest_force_left_eV_per_angstrom": 0.098, "dopants": {"Al": {"effective_coordination_number": 4.0, "oxygen_bond_angstrom": 1.767, "share_of_its_oxygens_on_Si": 0.5, "share_of_its_oxygens_on_Hf": 0.31}, "Ta": {"effective_coordination_number": 4.63, "oxygen_bond_angstrom": 1.916, "share_of_its_oxygens_on_Si": 0.28, "share_of_its_oxygens_on_Hf": 0.44}}, "Si_O_Si_bridges": 42, "oxygens_on_one_Si": 12, "O_O_bonds": 0}, "structure_from_the_learned_potentials": {"cell_angstrom": [10.5, 10.5, 29.0], "elements": "O O Si O O O O O O Si Si O Si Si Si O O O Si O O O Si O O O Si Si O O Si O O O Si O Si O O Si O O O O O Si O Si O Si Si O O Si Si Si O O O O O Si O O O O Si Si O O O O Hf O O Hf Hf O O Hf O O O Hf O O O O O O O O O Hf O O O Hf Hf O O Hf O Hf O O Hf O Hf O Hf O O O Hf O Hf Hf O O O O O Hf Hf O Hf Hf Hf Hf O O O O O O Hf O O O O Hf O O Al O Al Ta O O O O O Al Al O O Ta O Ta O Ta O O O O O O", "tags": "011110111000001011111011111000010110111000100010011000110110111011010101211221211111222112112222112221111222212121111222221121121111112211222222111111111111111111111111", "positions_angstrom": [[4.499, 5.243, 7.988], [1.977, 2.564, 9.676], [4.596, 3.64, 11.675], [4.606, 1.562, 14.75], [4.559, 6.448, 12.653], [5.368, 9.921, 7.818], [6.283, 8.366, 12.296], [9.949, 0.098, 10.101], [10.452, 5.94, 10.162], [0.792, 3.009, 8.639], [7.914, 2.068, 6.365], [8.447, 5.785, 8.498], [2.76, 0.124, 5.624], [0.438, 2.083, 5.854], [9.391, 6.818, 9.359], [2.792, 8.955, 5.211], [1.876, 6.319, 12.306], [8.916, 8.001, 10.502], [2.027, 8.589, 15.075], [3.668, 8.652, 11.774], [1.158, 8.622, 10.688], [0.823, 3.657, 5.47], [4.977, 7.651, 11.664], [6.232, 0.749, 9.813], [6.127, 9.943, 14.49], [8.24, 1.753, 11.272], [2.004, 2.001, 11.217], [3.788, 9.513, 8.012], [1.086, 4.467, 7.92], [6.609, 2.054, 5.36], [2.963, 7.455, 6.042], [5.158, 7.065, 10.134], [4.731, 3.863, 5.734], [5.858, 2.979, 10.891], [4.141, 5.899, 9.478], [4.02, 1.155, 5.206], [3.086, 6.307, 13.346], [0.639, 8.838, 14.36], [7.054, 2.103, 14.508], [8.201, 5.135, 7.041], [9.337, 1.757, 5.611], [6.716, 5.608, 6.472], [0.427, 2.047, 11.696], [8.079, 3.522, 7.069], [2.84, 0.066, 7.243], [6.01, 0.874, 8.234], [4.161, 4.73, 10.6], [5.057, 2.26, 5.892], [9.622, 5.495, 6.271], [9.725, 1.66, 10.651], [6.631, 1.596, 11.12], [3.342, 8.028, 7.519], [1.396, 0.926, 5.164], [5.08, 5.308, 6.459], [2.623, 9.48, 10.894], [6.979, 8.768, 13.722], [7.493, 1.018, 7.555], [2.314, 0.427, 11.474], [8.877, 8.674, 16.309], [1.676, 6.366, 6.058], [2.665, 6.493, 9.533], [5.949, 0.966, 14.045], [9.892, 2.756, 9.454], [4.261, 6.503, 5.661], [3.374, 9.7, 9.523], [8.477, 9.289, 13.547], [0.707, 5.04, 6.408], [10.119, 9.004, 9.965], [0.707, 1.94, 7.436], [3.092, 4.916, 14.131], [5.08, 1.998, 7.505], [5.969, 0.926, 12.425], [8.983, 4.745, 22.297], [5.341, 10.259, 20.066], [8.866, 7.626, 19.912], [3.731, 2.158, 23.402], [7.231, 2.159, 23.404], [2.661, 0.281, 17.95], [5.48, 6.107, 23.778], [1.827, 8.936, 18.418], [1.956, 10.217, 20.201], [5.604, 7.581, 19.895], [7.366, 10.366, 18.324], [8.958, 9.075, 18.416], [0.227, 8.881, 22.021], [8.984, 3.302, 23.826], [3.731, 8.88, 22.018], [5.67, 5.011, 20.056], [3.671, 2.562, 18.009], [3.735, 6.159, 21.819], [7.136, 7.784, 17.851], [1.937, 7.52, 19.9], [7.225, 8.879, 22.02], [8.976, 9.993, 22.304], [7.229, 6.16, 21.819], [8.976, 0.859, 23.777], [1.868, 5.011, 20.157], [0.126, 6.407, 19.819], [5.479, 9.997, 22.307], [7.236, 3.63, 22.011], [1.98, 3.3, 23.82], [0.265, 1.117, 19.68], [1.95, 2.346, 19.905], [5.329, 3.723, 18.441], [8.919, 5.03, 20.15], [0.231, 6.161, 21.817], [5.484, 4.747, 22.296], [5.48, 0.862, 23.783], [0.228, 7.404, 23.407], [0.125, 10.216, 18.194], [3.73, 7.405, 23.407], [3.786, 8.241, 18.309], [8.975, 8.548, 23.831], [3.742, 5.156, 18.388], [8.987, 3.764, 18.327], [5.036, 0.203, 17.182], [7.254, 6.403, 19.654], [0.229, 2.157, 23.401], [1.979, 6.105, 23.773], [3.733, 3.629, 22.009], [1.979, 0.858, 23.774], [0.227, 0.91, 21.818], [7.153, 2.848, 18.352], [7.237, 1.292, 19.729], [7.226, 7.404, 23.408], [1.772, 4.977, 16.538], [2.014, 3.926, 18.435], [1.979, 9.992, 22.302], [5.617, 9.158, 18.395], [3.795, 6.625, 19.734], [2.785, 10.014, 15.402], [9.09, 2.302, 19.785], [2.183, 2.374, 15.88], [9.036, 10.312, 20.202], [3.737, 0.91, 21.82], [1.979, 8.548, 23.83], [3.589, 1.155, 19.665], [0.38, 2.543, 17.895], [7.227, 0.91, 21.821], [0.231, 3.63, 22.007], [5.476, 8.551, 23.836], [1.983, 4.744, 22.296], [8.98, 6.107, 23.776], [5.482, 3.304, 23.822], [1.43, 6.635, 10.704], [9.961, 0.661, 15.305], [9.608, 9.479, 14.856], [10.482, 2.31, 15.881], [8.951, 3.203, 16.389], [1.76, 7.86, 16.522], [7.69, 5.433, 17.812], [0.149, 5.132, 18.246], [7.408, 5.152, 15.06], [2.021, 4.029, 15.082], [0.674, 6.382, 16.836], [3.021, 7.601, 14.319], [0.449, 3.466, 14.51], [7.958, 6.76, 16.198], [5.327, 3.871, 16.358], [6.226, 3.799, 14.775], [3.227, 2.767, 11.962], [3.54, 0.969, 16.305], [0.106, 7.633, 18.166], [5.3, 3.948, 13.131], [5.333, 2.258, 19.903], [9.703, 6.273, 15.881], [10.189, 8.109, 8.557], [6.914, 7.564, 14.825]]}, "structure_after_r2SCAN": {"cell_angstrom": [10.5, 10.5, 29.0], "elements": "O O Si O O O O O O Si Si O Si Si Si O O O Si O O O Si O O O Si Si O O Si O O O Si O Si O O Si O O O O O Si O Si O Si Si O O Si Si Si O O O O O Si O O O O Si Si O O O O Hf O O Hf Hf O O Hf O O O Hf O O O O O O O O O Hf O O O Hf Hf O O Hf O Hf O O Hf O Hf O Hf O O O Hf O Hf Hf O O O O O Hf Hf O Hf Hf Hf Hf O O O O O O Hf O O O O Hf O O Al O Al Ta O O O O O Al Al O O Ta O Ta O Ta O O O O O O", "tags": "011110111000001011111011111000010110111000100010011000110110111011010101211221211111222112112222112221111222212121111222221121121111112211222222111111111111111111111111", "positions_angstrom": [[4.499, 5.243, 7.988], [1.965, 2.539, 9.675], [4.546, 3.568, 11.721], [4.337, 1.34, 14.74], [4.325, 6.284, 12.672], [5.368, 9.921, 7.818], [6.111, 8.17, 12.361], [9.957, 0.088, 10.011], [10.408, 5.915, 10.128], [0.792, 3.009, 8.639], [7.914, 2.068, 6.365], [8.447, 5.785, 8.498], [2.76, 0.124, 5.624], [0.438, 2.083, 5.854], [9.374, 6.821, 9.337], [2.792, 8.955, 5.211], [1.68, 6.234, 12.306], [8.893, 8.012, 10.454], [1.78, 8.378, 15.128], [3.536, 8.535, 11.788], [1.119, 8.579, 10.632], [0.823, 3.657, 5.47], [4.808, 7.492, 11.713], [6.173, 0.78, 9.819], [5.872, 9.773, 14.509], [8.225, 1.643, 11.269], [1.969, 1.939, 11.2], [3.788, 9.513, 8.012], [1.086, 4.467, 7.92], [6.609, 2.054, 5.36], [2.963, 7.455, 6.042], [5.084, 6.946, 10.194], [4.731, 3.863, 5.734], [5.899, 2.956, 11.059], [4.097, 5.801, 9.492], [4.02, 1.155, 5.206], [2.855, 6.143, 13.372], [0.397, 8.654, 14.413], [6.806, 1.907, 14.603], [8.201, 5.135, 7.041], [9.337, 1.757, 5.611], [6.716, 5.608, 6.472], [0.396, 1.997, 11.675], [8.079, 3.522, 7.069], [2.84, 0.066, 7.243], [6.01, 0.874, 8.234], [4.125, 4.585, 10.564], [5.057, 2.26, 5.892], [9.622, 5.495, 6.271], [9.702, 1.627, 10.617], [6.606, 1.526, 11.178], [3.342, 8.028, 7.519], [1.396, 0.926, 5.164], [5.08, 5.308, 6.459], [2.578, 9.418, 10.866], [6.745, 8.586, 13.796], [7.493, 1.018, 7.555], [2.26, 0.362, 11.441], [8.595, 8.512, 16.362], [1.676, 6.366, 6.058], [2.628, 6.406, 9.548], [5.72, 0.796, 14.057], [9.88, 2.75, 9.445], [4.261, 6.503, 5.661], [3.395, 9.661, 9.535], [8.245, 9.078, 13.628], [0.707, 5.04, 6.408], [10.101, 8.993, 9.901], [0.707, 1.94, 7.436], [2.781, 4.739, 14.138], [5.08, 1.998, 7.505], [5.91, 0.783, 12.438], [8.616, 4.59, 22.333], [4.993, 10.1, 20.101], [8.528, 7.459, 19.952], [3.364, 2.004, 23.439], [6.864, 2.005, 23.441], [2.32, 0.118, 17.958], [5.113, 5.953, 23.814], [1.498, 8.771, 18.449], [1.607, 10.055, 20.226], [5.276, 7.43, 19.933], [7.03, 10.208, 18.372], [8.626, 8.916, 18.466], [-0.14, 8.727, 22.057], [8.617, 3.148, 23.863], [3.364, 8.726, 22.054], [5.311, 4.863, 20.091], [3.32, 2.405, 18.032], [3.368, 6.005, 21.855], [6.82, 7.632, 17.897], [1.6, 7.357, 19.937], [6.858, 8.725, 22.056], [8.609, 9.839, 22.34], [6.862, 6.006, 21.855], [8.61, 0.705, 23.813], [1.496, 4.841, 20.199], [-0.212, 6.243, 19.856], [5.112, 9.843, 22.343], [6.868, 3.476, 22.047], [1.613, 3.146, 23.857], [-0.082, 0.95, 19.718], [1.604, 2.18, 19.938], [4.971, 3.56, 18.484], [8.572, 4.859, 20.188], [-0.136, 6.007, 21.854], [5.117, 4.593, 22.332], [5.113, 0.708, 23.82], [-0.139, 7.25, 23.443], [-0.212, 10.057, 18.232], [3.362, 7.251, 23.443], [3.457, 8.087, 18.359], [8.608, 8.394, 23.868], [3.381, 5.002, 18.437], [8.648, 3.592, 18.36], [4.711, 0.068, 17.25], [6.919, 6.24, 19.698], [-0.138, 2.003, 23.437], [1.612, 5.951, 23.81], [3.366, 3.475, 22.045], [1.612, 0.704, 23.81], [-0.14, 0.756, 21.854], [6.805, 2.701, 18.418], [6.879, 1.135, 19.767], [6.859, 7.25, 23.444], [1.434, 4.775, 16.562], [1.672, 3.759, 18.481], [1.612, 9.838, 22.338], [5.29, 8.996, 18.44], [3.466, 6.475, 19.776], [2.545, 9.798, 15.447], [8.747, 2.13, 19.809], [1.874, 2.191, 15.871], [8.691, 10.146, 20.237], [3.37, 0.756, 21.856], [1.612, 8.394, 23.866], [3.234, 0.984, 19.684], [0.05, 2.382, 17.919], [6.86, 0.756, 21.857], [-0.136, 3.476, 22.043], [5.109, 8.397, 23.872], [1.616, 4.59, 22.332], [8.613, 5.953, 23.812], [5.115, 3.15, 23.858], [1.374, 6.591, 10.684], [9.68, 0.482, 15.341], [9.368, 9.292, 14.922], [10.159, 2.146, 15.909], [8.598, 3.007, 16.426], [1.469, 7.651, 16.568], [7.39, 5.283, 17.857], [-0.186, 4.972, 18.277], [7.15, 4.998, 15.146], [1.703, 3.853, 15.092], [0.358, 6.198, 16.877], [2.802, 7.41, 14.383], [0.115, 3.298, 14.536], [7.676, 6.607, 16.257], [5.019, 3.691, 16.407], [6.01, 3.618, 14.873], [3.193, 2.668, 11.97], [3.239, 0.799, 16.31], [-0.219, 7.469, 18.204], [5.118, 3.868, 13.237], [4.966, 2.1, 19.938], [9.409, 6.115, 15.907], [10.174, 8.086, 8.508], [6.603, 7.394, 14.902]]}, "run_times": ["melt and quench of 2 cells with the learned potential PET-MAD, 64 runs (168 atoms): 2,241 to 5,120 s each on 4 vCPUs (AMD EPYC, Intel Xeon).", "r²SCAN relaxation, 128 runs (168 atoms): 85 to 1,260 s each on 16 vCPUs (AMD EPYC, Intel Xeon).", "HSE06 single point, 3 runs (168 atoms): 426 to 1,190 s each on 16 vCPUs (AMD EPYC, Intel Xeon)."]}